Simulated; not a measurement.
{"formula": "La3Pd2Si3", "space_group": "Cmcm", "property": "plasma frequency and Fermi velocity", "method": {"name": "r²SCAN", "program": "The DFT code and BoltzTraP2 26.3.1", "known_error": "In our tests on 28 metals, its plasma frequencies missed the measured ones by 13% in the median and were mostly too high, most of all in the magnets Fe and FeSn, at 1.7 and 2.6 times the measured."}, "notes": ["BoltzTraP2 interpolated the bands from 114 irreducible k-points. The sums over the Fermi surface are at 300 K, without spin–orbit coupling. The plasma frequency is Drude's, unscreened. All electrons are taken to have one mean free path λ, which isn't calculated. Correlations that make electrons heavier are left out."], "structure": {"cell": {"a": 4.315, "b": 11.105, "c": 15.661}, "sites": [["La", "4c", 0, 0.0793, 0.25], ["La", "8f", 0, 0.3587, 0.0944], ["Pd", "8f", 0, 0.3527, 0.6173], ["Si", "4c", 0, 0.7879, 0.25], ["Si", "8f", 0, 0.0787, 0.0507]], "relaxed_in": "r²SCAN", "starting_structure": "a calculated one from the Alexandria database"}, "values": {"plasma_frequency_eV": 2.04, "rms_fermi_velocity_1e5_m_per_s": 2.78, "resistivity_times_mean_free_path_1e-16_ohm_m2": 35.7, "lowest_plasma_frequency_eV": 1.4, "highest_plasma_frequency_eV": 2.59, "resistivity_times_mean_free_path_along_best_axis_1e-16_ohm_m2": 24.3, "resistivity_times_mean_free_path_along_worst_axis_1e-16_ohm_m2": 65.6}, "ground_state": {"method": "r²SCAN", "program": "dft", "energy_above_hull_meV_per_atom": 8, "magnetic_order": "none"}, "notes_on_the_results": {"notes": ["The plasma frequency is 2.59 eV along a, 1.95 along b and 1.40 along c, with a root mean square of 2.04. On their own k-mesh, these sums have 0.48 states per eV and atom at the Fermi level.", "The resistivity times λ is 24.3 × 10⁻¹⁶ Ω m² along a, 36.0 along b and 65.6 along c, with a harmonic mean of 35.7."]}, "run_times": {"this_property": ["r²SCAN single point with band energies, 3 runs (16 atoms, 120 k-points): from 18 s (bands at 54 k-points) to 52 s (bands at 320 k-points) on 16 vCPUs (AMD EPYC), summing to 94 s.", "BoltzTraP2, band interpolation and Boltzmann transport, 2 runs (16 atoms): 3 s (9 bands, 54 irreducible k-points) and 3 s (10 bands, 114 irreducible k-points) on 4 vCPUs (AMD EPYC).", "Together these used 25 vCPU-minutes."]}}